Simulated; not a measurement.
{"formula": "Ca8AgGa2", "space_group": "C2/m", "property": "optical response and colour of a metal", "method": {"name": "r²SCAN", "program": "dft", "known_error": "In our tests on 21 metals, its reflectance near 633 nm missed the measured one by 4 percentage points in the median, but by 19 to 28 in copper, TiN and AuAl₂, and in an earlier test by 38 in VN."}, "notes": ["The spectrum is that of independent particles, without local fields or spin–orbit coupling. The free electrons' damping isn't calculated, but taken as 0.1 eV. The transitions between bands are smeared by 0.1 eV, and their lifetimes, which would smooth peaks and dips, are left out.", "A reflectance is a flat surface's at normal incidence, and the colour is that of its mirror reflection in daylight. They and ε are means over polarisations. The film is free-standing and has that mean ε, and the sunlight is AM1.5G. The sphere is far smaller than the wavelength, and a value for a range is a mean over photon energy. The dip is the lowest clear local minimum from 390 to 750 nm, and its place is only rough.", "The lowest plasmon is taken as the first energy at which ε₁ rises through zero with an ε₂ under 2, or under 5 if that zero is sharp. The strongest peak of energy loss can lie far higher. Over 8 eV ε₁ often grazes zero, so the plasmon can be many eV wide, and another zero could have counted. Its energy hasn't been tested against measurement."], "values": {"unscreened_plasma_energy_of_free_electrons_eV": 1.84, "least_unscreened_plasma_energy_over_polarisations_eV": 1.52, "polarisation_of_plasmon_and_onset": "in the direction in which the crystal conducts best", "lowest_plasmon_eV": 10.24, "interband_onset_eV": null, "reflectance_percent": {"450 nm": 56, "550 nm": 54, "633 nm": 55, "650 nm": 57}, "permittivity_at_633_nm": {"ε1": -5.1, "ε2": 11}, "dip_in_reflectance": {"wavelength_nm": 600, "reflectance_percent": 53}, "interband_ε2": {"0.5 eV": 53, "0.75 eV": 47, "1 eV": 33, "1.25 eV": 23, "1.5 eV": 20, "2 eV": 11, "3 eV": 5.2, "5 eV": 3.0}, "plasmonic_quality_−ε1/ε2_at_633_nm": 0.46, "colour_CIELAB": {"L*": 79, "a*": -1, "b*": -2, "C*": 2}, "sunlight_absorbed_by_an_opaque_piece_percent": 41, "daylight_through_a_10_nm_film_percent": 37, "width_of_hyperbolic_range_eV": 0.0, "absorption_of_a_small_sphere_in_water_um2_per_um3": {"400 to 700 nm": 33, "700 to 1350 nm": 6.7}, "mean_interband_ε2_from_800_to_2500_nm": 34}, "structure": {"cell": {"a": 18.876, "b": 5.208, "c": 7.366, "beta": 108.32}, "sites": [["Ca", "4i", 0.0978, 0, 0.4525], ["Ca", "4i", 0.1689, 0, 0.9614], ["Ca", "4i", 0.2958, 0, 0.6884], ["Ca", "4i", 0.4678, 0, 0.2098], ["Ag", "2a", 0, 0, 0], ["Ga", "4i", 0.3169, 0, 0.2947]], "relaxed_in": "r²SCAN", "starting_structure": "a calculated one from the Alexandria database"}, "ground_state": {"method": "r²SCAN", "program": "dft", "energy_above_hull_meV_per_atom": 23, "magnetic_order": "none"}, "notes_on_the_results": {"notes": ["The free electrons' plasma energy is 1.84 eV (2.0 along b, 1.9 at 25° from c and 1.5 at 44° from a). The plasmon is given for light polarised in the direction in which the crystal conducts best. That polarisation's ε₁ first rises through zero at 0.43 eV, but with an ε₂ of 53 that is too damped to count as a plasmon. The lowest zero that is sharp, or has little loss, is the plasmon at 10.24 eV.", "For light polarised in the direction in which the crystal conducts best, the ε₂ of the transitions between bands is already over 1 at 0.3 eV, the lowest energy that is looked at, so no onset is given. A clear window, in which it stays under 1 just above the plasmon, is looked for only where the plasmon lies under 5 eV.", "At 633 nm, by axis, ε is −7.7 + 12i at 42° from a, −5.7 + 12i at 23° from c and −2.0 + 9.0i along b. Depending on the polarisation, the reflectance runs from 46 to 60%, a contrast of 14 points.", "The absorption of a small sphere of it in water has no strong, clear peak between 0.5 and 5 eV, but rises to 84 μm² per μm³ by 5 eV. The sphere's plasmon needs ε₁ near −3.5 and a small ε₂.", "From 4.66 eV to 5.58 eV, ε₁ is negative for one polarisation and positive for another, and that is the widest of several such stretches. But to count as hyperbolic it has to be larger in size than ε₂ in both, and no such range is 0.05 eV wide. Within that stretch it comes nearest at 4.80 eV, where ε is −0.68 + 3.0i at 52° from a and 0.38 + 2.9i at 34° from c."]}, "run_times": {"this_property": ["r²SCAN single point with independent-particle optics (11 atoms, 200 k-points, 100-point k-mesh for the optics, 197 bands, k·p interpolation between the k-points): 52 s on 16 vCPUs (AMD EPYC)."]}}